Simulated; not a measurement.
{"formula": "Ti2NiPdCu2Al2", "space_group": "P-4m2", "property": "electric field gradients and quadrupole couplings", "method": {"name": "r²SCAN", "program": "our DFT code", "known_error": "In our tests on 74 crystals, 83 quadrupole couplings of various elements lay typically 10% from the measured ones, and within 25% four times in five, though small ones can be far off."}, "notes": ["The gradients are for atoms at rest. Vzz is the tensor's principal value of largest size. A coupling is the size of eQVzz/h, for the isotope's tabulated quadrupole moment Q (Stone, IAEA, INDC(NDS)-0833, 2021). A site's number counts its element's sites in the structure's order.", "The gradient at Pd is what is left of large parts that cancel. In our repeats of gradients over 0.3 × 10²¹ V/m² that passed our other checks, our DFT code's and VASP's sizes differed by over a quarter at 3 of 36 sites of Pd and 12 of 55 of Pt.", "The gradient at Ni is less sure than the known error says. In our repeats of gradients over 0.3 × 10²¹ V/m² that passed our other checks, our DFT code's and VASP's sizes differed by over a quarter at 17 of 48 sites of Ni and 12 of 44 of Ir, against 4% of all others."], "caution": "Some of these results are doubtful; see the notes after them.", "values": {"sites": {"Ti": {"Vzz_1e21_V_per_m2": -0.26, "asymmetry": 0.52, "isotope": "49Ti", "quadrupole_coupling_size_MHz": 1.58, "highest_NQR_line_MHz": 0.33}, "Ni": {"Vzz_1e21_V_per_m2": 0.24, "asymmetry": 0.0, "isotope": "61Ni", "quadrupole_coupling_size_MHz": 0.932, "highest_NQR_line_MHz": 0.466}, "Pd": {"Vzz_1e21_V_per_m2": -0.32, "asymmetry": 0.0, "isotope": "105Pd", "quadrupole_coupling_size_MHz": 5.1, "highest_NQR_line_MHz": 1.53}, "Cu1": {"Vzz_1e21_V_per_m2": 0.58, "asymmetry": 0.0, "Vzz_axis": "along c", "isotope": "63Cu", "quadrupole_coupling_size_MHz": 3.1, "highest_NQR_line_MHz": 1.55}, "Cu2": {"Vzz_1e21_V_per_m2": 0.05, "asymmetry": 0.0, "Vzz_axis": "along c", "isotope": "63Cu", "quadrupole_coupling_size_MHz": 0.24, "highest_NQR_line_MHz": 0.12}, "Al": {"Vzz_1e21_V_per_m2": 0.15, "asymmetry": 0.29, "isotope": "27Al", "quadrupole_coupling_size_MHz": 0.522, "highest_NQR_line_MHz": 0.154}}}, "structure": {"cell": {"a": 4.225, "c": 6.078}, "sites": [["Ti", "2g", 0, 0.5, 0.2363], ["Ni", "1a", 0, 0, 0], ["Pd", "1c", 0.5, 0.5, 0.5], ["Cu", "1b", 0.5, 0.5, 0], ["Cu", "1d", 0, 0, 0.5], ["Al", "2g", 0, 0.5, 0.7566]], "relaxed_in": "r²SCAN", "starting_structure": "a calculated one from the Open Quantum Materials Database"}, "ground_state": {"method": "r²SCAN", "program": "our DFT code", "energy_above_hull_meV_per_atom": 1, "magnetic_order": "none"}, "notes_on_the_results": {"notes": ["At Cu2, a coarser mesh of k-points changes the gradient by 16%.", "By Löwdin's projections, Cu1's d orbitals hold 9.68 electrons, and dxy + dx²−y² − (dxz + dyz)/2 − dz² is 0.00, with z along the axis of Vzz; Cu2's d orbitals hold 9.71 electrons, and dxy + dx²−y² − (dxz + dyz)/2 − dz² is 0.00, with z along the axis of Vzz. These counts move charge from anions to cations, so they compare only between sites with like neighbours, and to about 0.03 electron. A positive imbalance makes Vzz more positive, but uneven p orbitals, which aren't counted, often outweigh it.", "At Ti, Ni, Pd and Al, a coarser mesh of k-points may change the gradient by up to a quarter, or by 0.04 × 10²¹ V/m² where it is small."]}, "run_times": {"this_property": ["Our DFT code, r²SCAN single point with electric field gradients (8 atoms, 3,528 k-points): 38 s on 16 vCPUs (AMD EPYC).", "Our DFT code, r²SCAN single point with electric field gradients (8 atoms, 1,694 k-points): 50 s on 4 vCPUs (AMD EPYC).", "Our DFT code, r²SCAN single point (8 atoms, 810 k-points): 36 s on 4 vCPUs (AMD EPYC).", "Together these used 16 vCPU-minutes."]}}